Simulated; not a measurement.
{"formula": "CdP2", "space_group": "P2_1/c", "property": "orbital make-up of the electronic states", "method": {"name": "r²SCAN, with Löwdin's projections of the states", "program": "our DFT code", "known_error": "In our tests on 61 crystals, our DFT code and VASP agreed within 0.05 eV on a centre and 1 point on a share nine times in ten, but another choice of orbitals often changes a share by 10 to 60% of itself, and typically moves a centre by 0.1 eV, or by 0.3 for an early metal's d and 0.7 for a metal's p."}, "notes": ["Our DFT code projects the states on free atoms' orbitals, made orthogonal by Löwdin's method, and our own script averages over energy, so counts and shares are approximate.", "A shell's centre is the mean energy of the middle 80% of its filled states, over all its element's atoms, and its marks are the means around their 10% and 90% points. Its count includes its share of the bonds, so a formally empty shell has one too.", "In our tests against measurement (in arXiv:1505.05245 and arXiv:2007.11150), r²SCAN put the d states of Zn and Cd 1.6 to 3.2 eV too high.", "Energies are from the valence-band top, and states are counted down to −17 eV. A shell may have gaps between its marks, so its centre is a mean and needn't be a level. Weight in a distant band can pull a mark far out, and the centre too.", "The shares of the highest filled and the lowest empty state are means over any states that are degenerate with them. Those within 0.3 eV can differ, since a flatter band nearby can outweigh that state."], "caution": "Some of these results are doubtful; see the notes after them.", "structure": {"cell": {"a": 9.502, "b": 7.631, "c": 7.954, "beta": 102.09}, "sites": [["Cd", "4e", 0.0749, 0.244, 0.3922], ["Cd", "4e", 0.3971, 0.5945, 0.2268], ["P", "4e", 0.0956, 0.7427, 0.8998], ["P", "4e", 0.2342, 0.5245, 0.4498], ["P", "4e", 0.244, 0.5213, 0.9183], ["P", "4e", 0.3635, 0.5672, 0.712]], "relaxed_in": "r²SCAN", "starting_structure": "a guess, made by putting other elements into another crystal's structure, and relaxing or resizing it with learned potentials"}, "values": {"filled_shells": {"Cd 4d": {"electrons_per_atom": 10.0, "centre_eV": -8.99, "lower_mark_eV": -9.5, "upper_mark_eV": -8.4}, "P 3p": {"electrons_per_atom": 3.8, "centre_eV": -3.95, "lower_mark_eV": -9.1, "upper_mark_eV": -1.3}}, "shares_within_0.3_eV_of_the_valence_band_top_percent": {"P 3p": 85, "Cd 4d": 3, "the rest": 13}, "shares_within_0.3_eV_of_the_conduction_band_bottom_percent": {"P 3p": 49, "Cd 4d": 1, "the rest": 50}, "shares_of_the_highest_filled_state_percent": {"P 3p": 84, "Cd 4d": 3, "the rest": 13}, "shares_of_the_lowest_empty_state_percent": {"P 3p": 43, "Cd 4d": 1, "the rest": 56}}, "ground_state": {"method": "r²SCAN", "program": "our DFT code", "energy_above_hull_meV_per_atom": 10, "magnetic_order": "none"}, "notes_on_the_results": {"notes": ["The rest of the states lies in shells that aren't named, such as most elements' outer s, or in no orbital, as between the atoms. At the conduction-band bottom it is so large that the named shells are a poor description. Most metals' empty p shells aren't projected on, so their neighbours' counts and shares take in part of that weight.", "The remaining notes are on the crystal's structure and ground state.", "The crystal lies 10 meV per atom above another structure of this formula, one from the Materials Project in space group P4_12_12.", "At its size, the gap in r²SCAN is typically 20 to 40% too narrow, by our tests, and can be under half the real one."]}, "run_times": {"this_property": ["Our DFT code, r²SCAN single point with density of states (24 atoms, 4×4×4 k-mesh, 336-point k-mesh for the density of states): 54 s on 16 vCPUs (AMD EPYC)."]}}